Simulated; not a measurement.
{"formula": "TaRu6Ga5", "space_group": "Cmmm", "property": "Bader charges", "method": {"name": "r²SCAN, with Bader's analysis of the density", "program": "our DFT code", "known_error": "In our tests on over 100 crystals, our DFT code's and VASP's mean charges of an element differed by 0.01 e in the median, and by about 0.3 e at most, in perchlorates, where our DFT code's match a calculation with all the electrons."}, "notes": ["Sites are numbered by element in the order of the structure's list, and are given only where an element's atoms differ by 0.05 e or more.", "A Bader charge is not an oxidation state: in a salt it's usually smaller, and in an alloy it also counts how the atoms share the space.", "Our own script averages the atoms' charges, and gives any maximum of the density on a bond between two like atoms of a non-metal or metalloid to those atoms.", "Electrons between the atoms, as in an electride, count as an atom's unless the density has a maximum there.", "The values leave out spin–orbit coupling."], "structure": {"cell": {"a": 4.285, "b": 12.778, "c": 6.059}, "sites": [["Ta", "2a", 0, 0, 0], ["Ru", "4l", 0, 0.5, 0.2579], ["Ru", "8n", 0, 0.1701, 0.2517], ["Ga", "2d", 0, 0, 0.5], ["Ga", "4i", 0, 0.3364, 0], ["Ga", "4j", 0, 0.335, 0.5]], "relaxed_in": "r²SCAN", "starting_structure": "a calculated one from the Alexandria database"}, "values": {"mean_charges_e": {"Ta": 1.47, "Ru": -0.66, "Ga": 0.5}, "charges_of_unlike_sites_e": {"Ru1": -0.74, "Ru2": -0.62}, "mean_basin_volumes_Å3": {"Ta": 12.1, "Ru": 16.4, "Ga": 11.1}}, "ground_state": {"method": "r²SCAN", "program": "our DFT code", "energy_above_hull_meV_per_atom": 0, "magnetic_order": "none"}, "run_times": {"this_property": ["Our DFT code, r²SCAN single point with Bader charges (12 atoms, 540 k-points): 62 s on 4 vCPUs (AMD EPYC)."]}}